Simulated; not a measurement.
{"formula": "Na7Co2O6", "space_group": "C2/c", "property": "the band gap in LAK, TASK, mTASK or HLE17, semilocal stand-ins for a hybrid", "method": {"name": "a meta-GGA made for gaps, starting from the crystal as relaxed in r²SCAN", "program": "VASP 6.6.1", "settings": {"functional": "LAK"}, "run_in": "LAK", "in_general": "Each meta-GGA is self-consistent on the ground state's structure and magnetic order, without spin–orbit coupling. Against measured gaps, our mean signed errors for s–p semiconductors and for insulators over 4.5 eV were: TASK +0.1 and −0.5 eV, mTASK +0.4 and +0.5, LAK −0.2 and −2.4, HLE17 −0.3 and −1.7, and r²SCAN −0.6 and −2.5. All were low for oxides with empty d shells, and TASK averaged −0.7 in oxides and fluorides. VASP gives the levels, and our own scripts find the band edges. Any check in GPAW calls Libxc through a wrapper of our own for LAK and HLE17, and makes some of its PAW files afresh.", "caveats": ["The ground state's runs didn't search the filling of the open d or f shell, so a state of lower energy, perhaps with a gap, may have been missed."]}, "values": {"band_gap_in_LAK_in_eV": 0, "excess_of_the_least_direct_gap_over_the_band_gap_in_LAK_in_eV": null}, "structure": {"cell": {"a": 14.561, "b": 5.709, "c": 10.491, "beta": 105.27}, "sites": [["Na", "4e", 0, 0.0727, 0.25], ["Na", "8f", 0.0598, 0.362, 0.6508], ["Na", "8f", 0.1678, 0.4071, 0.4053], ["Na", "8f", 0.2251, 0.0343, 0.8069], ["Co", "8f", 0.1249, 0.1143, 0.0388], ["O", "8f", 0.0955, 0.2301, 0.8749], ["O", "8f", 0.1209, 0.2712, 0.1883], ["O", "8f", 0.1751, 0.1739, 0.5838]], "relaxed_in": "r²SCAN", "starting_structure": "a measured one from the Crystallography Open Database"}, "notes_on_the_results": {"notes": ["Band gap in LAK, by VASP, on the structure and in the magnetic order that r²SCAN gave: none, so it is a metal. It keeps the ground state's symmetry and order of moments, so a gapped state with the orbitals or the charges ordered otherwise would be missed.", "Band gap in r²SCAN itself, by our DFT code in the ground state: none, so it is a metal.", "Moments within atomic spheres in LAK: Co 2.59 μB (r²SCAN has 2.48), O 0.26 μB (r²SCAN has 0.25)."]}, "run_times": {"this_calculation": ["VASP, LAK ground state and band-edge search, including its r²SCAN start (30 atoms, 60 k-points, spin-polarised): 67 min on 16 vCPUs (Intel Xeon)."]}}